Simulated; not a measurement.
{"material": "amorphous As₁₅Ge₆S₇₉", "nominal_atomic_percent": {"As": 15.0, "Ge": 6.0, "S": 79.0}, "how_its_cells_were_made": "A learned potential (a NEP) cooled 6 melts of about 100 atoms (starting temperature 1200 K) at 0.7 K/ps, under 0.3 GPa, and another, PET-MAD, annealed them. VASP, in r²SCAN+rVV10 without spin, then relaxed each glass's atoms and volume at 0 K. The melts were cooled under a load, which was chosen to bring six trial glasses near their measured densities. So fast a quench leaves more disorder than a real glass has, and the composition may really crystallise or unmix.", "cells": 6, "density": {"method": "The volume that VASP's r²SCAN+rVV10 gave after the learned potential's quench.", "known_error": "It was about 4% under the measured density in 32 chalcogenide glasses and films.", "g_per_cm3": 2.51}, "thermal_conductivity": {"method": "Calculated by the harmonic theory of Allen and Feldman, in r²SCAN+rVV10 without spin, by our plane-wave PAW DFT code. That relaxed each cell's atoms again at its volume, to 0.003 eV/Å, and found its force constants by perturbation theory, at 300 eV and Γ. They were interpolated to 4×4×4 wavevectors, with the long-ranged forces of the Born charges. A mode's diffusivity sums its couplings to the others by the heat flux, and we gave that sum's delta function a Gaussian's standard deviation of 0.58 to 0.64 meV, which is four spacings of the lower half of the modes. The modes have Bose–Einstein statistics, and the structure is frozen at every temperature. Anharmonicity, the long free paths of sound waves, any electrons' heat and a film's interfaces are left out.", "known_error": "It usually reads low, and it failed its check on changes. For about 35 chalcogenide glasses and films at room temperature, it gave a median of about 0.75 of the measured value, and 0.6 to 1.15 for eight in ten. Most bulk selenides read about 0.7, as did Ge₂Sb₂Te₅, the best-measured film, while one laboratory's films and two Te-rich glasses mostly read high. It followed the changes among bulk Ge–Ga–Se glasses, but among like tellurides it did worse than assuming none. Other temperatures are unchecked, and many such glasses soften or crystallise below 600 K.", "numerical_tests": "In tests on about ten chalcogenide cells, another k-point moved the value at 300 K by up to 4%, and the recommended 500 eV by about 1% at most. Leaving out the Born charges' forces lowered it by 2 to 6%. VASP's force constants, with our own sum, gave 7% more in one cell. Twice the atoms moved GeSe₂'s by −1 ± 3%.", "cautions": ["Some of these results are doubtful; see the notes after them."], "at_300_k_w_per_m_k": 0.166, "its_standard_error_over_the_cells": 0.004, "by_cell_at_300_k_w_per_m_k": {"1": 0.162, "2": 0.164, "3": 0.181, "4": 0.165, "5": 0.171, "6": 0.152}, "thermal_diffusivity_at_300_k_mm2_per_s": 0.122, "by_temperature_w_per_m_k": {"100 K": 0.143, "150 K": 0.155, "200 K": 0.161, "250 K": 0.164, "300 K": 0.166, "400 K": 0.168, "500 K": 0.169, "600 K": 0.169}, "notes_on_the_results": {"cautions": ["In cell 4, some interpolated modes away from Γ are imaginary, and are left out."]}}, "minimum_thermal_conductivity": {"method": "Cahill and Pohl's formula, for comparison, with the speeds of sound from Voigt's averages of VASP's r²SCAN+rVV10 elastic constants. For those a learned potential proposed how the ions follow a strain.", "known_error": "It reads high. For about 35 chalcogenides, the value at 300 K was a median 1.3 times the measured one, and 1.1 to 2.1 for eight in ten. Such cells' Young's moduli average about 14% under the measured ones, so the speeds are probably a little low.", "longitudinal_and_transverse_speeds_km_per_s": [2.53, 1.37], "at_300_k_w_per_m_k": 0.32, "at_high_temperature_w_per_m_k": 0.32}, "thermodynamics": {"method": "Our harmonic sums over the same r²SCAN+rVV10 modes of our DFT code, at constant volume.", "known_error": "They weren't checked against measurements. They leave out anharmonicity, expansion, the glass transition and the configurational entropy.", "heat_capacity_j_per_g_k": {"100 K": 0.322, "150 K": 0.415, "200 K": 0.476, "250 K": 0.514, "300 K": 0.539, "400 K": 0.567, "500 K": 0.582, "600 K": 0.59}, "vibrational_entropy_at_300_k_j_per_k_and_mole_of_atoms": 32.7, "zero_point_energy_mev_per_atom": 41.2}, "vibrations": {"method": "Our sums over the same harmonic r²SCAN+rVV10 modes and Allen–Feldman diffusivities of our DFT code, with the cells pooled. A participation ratio is 1 where all atoms share a mode's energy equally.", "known_error": "They weren't checked against measurements. In four cells of various glasses, VASP's wavenumbers agreed within about 5 cm⁻¹ (root mean square). So small a cell describes the lowest band poorly, and overstates a localised mode's participation ratio.", "columns": ["per cent of the modes", "their mean diffusivity in mm²/s", "per cent of the conductivity at 300 K", "their mean participation ratio at Γ", "per cent of the infrared intensity at Γ, by the Born charges of every cell"], "by_wavenumber_per_cm": {"0 to 50": [11.2, 0.366, 37.9, 0.46, 0.3], "50 to 100": [17.1, 0.206, 32.2, 0.45, 1.5], "100 to 150": [14.0, 0.123, 15.5, 0.38, 3.4], "150 to 200": [11.4, 0.074, 7.3, 0.27, 5.5], "200 to 250": [6.6, 0.025, 1.4, 0.13, 2.8], "250 to 300": [3.6, 0.015, 0.4, 0.06, 15.0], "300 to 350": [9.5, 0.033, 2.4, 0.11, 32.3], "350 to 400": [11.8, 0.026, 2.2, 0.12, 26.9], "400 to 450": [5.4, 0.01, 0.4, 0.07, 8.2], "450 to 500": [7.6, 0.004, 0.2, 0.05, 3.4], "500 to 550": [1.7, 0.002, 0.0, 0.03, 0.8], "550 to 600": [0.1, 0.0, 0.0, 0.02, 0.0]}}, "dielectric_response": {"method": "Perturbation theory in r²SCAN+rVV10 by our DFT code, on one shifted k-point, with the ions' part from the harmonic modes at Γ. One soft mode can dominate that part in a cell, so these are medians over every cell.", "known_error": "These weren't checked against measurements, and defect levels in a quenched cell's gap can inflate them. In 99 chalcogenide cells the electronic constant was a median 6% above that of a method in VASP, and the static one 9%.", "electronic_dielectric_constant": 5.08, "static_dielectric_constant": 6.22, "mean_born_charges_e": {"As": 1.74, "Ge": 2.54, "S": -0.53}}, "run_times": ["r²SCAN+rVV10 relaxation, perturbation theory with a field and Allen–Feldman sums in our DFT code, 6 runs (97 to 104 atoms): 553 to 752 s each on 16 vCPUs (AMD EPYC)."]}